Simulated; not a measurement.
{"molecule": "GeH4", "what": "How germane ionises, takes up an electron and breaks into ions, in the gas", "formula": "H4Ge", "about": "Each species is calculated as one molecule in vacuum, in its lowest form found. Molecules are chosen to fill series, and some have never been made.", "series": ["The ions of MH4, in the gas", "The ions of GeH3X, in the gas", "The ions of GeX4, in the gas", "The ions of GeHₙ, in the gas", "The ions of GeH₄₋ₙMeₙ, in the gas", "The ions of GeH₄₋ₙEtₙ, in the gas", "The ions of GeH₄₋ₙ(vinyl)ₙ, in the gas", "The ions of GeH₄₋ₙ(SiH3)ₙ, in the gas", "The ions of GeH₄₋ₙFₙ, in the gas", "The ions of GeH₄₋ₙClₙ, in the gas", "The ions of GeH₄₋ₙBrₙ, in the gas", "The ions of GeH₄₋ₙIₙ, in the gas", "The ions of GeH₄₋ₙ(NCO)ₙ, in the gas", "The ions of GeH₄₋ₙ(NH2)ₙ, in the gas", "The ions of GeH₄₋ₙ(NHMe)ₙ, in the gas", "The ions of GeH₄₋ₙ(NMe2)ₙ, in the gas", "The ions of GeH₄₋ₙ(OH)ₙ, in the gas", "The ions of GeH₄₋ₙ(OMe)ₙ, in the gas", "The ions of GeH₄₋ₙ(SH)ₙ, in the gas", "The ions of GeH₄₋ₙ(SMe)ₙ, in the gas", "Ions by the loss of H from MH4, in the gas", "Ions by the loss of H from GeH3X, in the gas", "Ions by the loss of X from GeH3X, in the gas", "Ions by the loss of X from GeX4, in the gas", "Ions by the loss of H from GeHₙ, in the gas", "Ions by the loss of H from GeH₄₋ₙMeₙ, in the gas", "Ions by the loss of H from GeH₄₋ₙEtₙ, in the gas", "Ions by the loss of H from GeH₄₋ₙFₙ, in the gas", "Ions by the loss of H from GeH₄₋ₙClₙ, in the gas", "Ions by the loss of H from GeH₄₋ₙBrₙ, in the gas", "Ions by the loss of H from GeH₄₋ₙIₙ, in the gas", "Ions by the loss of H from GeH₄₋ₙ(NH2)ₙ, in the gas", "Ions by the loss of H from GeH₄₋ₙ(NMe2)ₙ, in the gas", "Ions by the loss of H from GeH₄₋ₙ(OH)ₙ, in the gas", "Ions by the loss of H from GeH₄₋ₙ(OMe)ₙ, in the gas"], "method": {"program": "PySCF 2.15.1, with density fitting. Our own code converges most of its orbitals, by direct minimisation, moves the atoms, and does some of its sums in a faster order.", "structures": "Relaxed in ωB97X-D3(BJ) and def2-TZVP (def2-SVP on C and H past 12 atoms), with core potentials beyond Kr, and with diffuse s and p functions for an anion. Differences of its forces gave the harmonic vibrations. Hirshfeld's charges and spins rest on spherical, spin-restricted Hartree–Fock atoms in their ground configurations, with fractional fillings.", "search": "A neutral's shapes, conformers and spins were searched with the learned potential OrbMol-v2, and then with DFT. Each ion was relaxed in its likely spins, first in def2-SVP, from the neutral's structure, from forms that the potential proposed and, with up to 8 atoms, from stretched and bent ones. It's the lowest form that any start reached, even if its bonds changed. Other isomers weren't searched for, and may lie lower.", "energies": "Differences of single points on those structures, with all electrons and scalar relativity (X2C), in x2c-TZVPPall with diffuse s, p and d functions (on H, x2c-TZVPall with a diffuse s). Each electronic state is the lowest found in ωB97X-D3(BJ), and the other methods start from it. Open shells are unrestricted, and so is a singlet where that was found to lower it. The main method is ωB97M-V, whose VV10 term is added after convergence, and B2GP-PLYP is a double hybrid. Each species has the spin that is lowest in ωB97M-V, unless all three other functionals put another lower. PBE0, and r²SCAN more so, tend to spread a hole or an extra electron too widely, which makes such ions too stable. An anion counts only if it holds its electron, in ωB97M-V and at its own structure, since the energy of one that doesn't depends on the basis.", "CCSD(T)": "On BHandHLYP's determinant of the same state, in x2c-QZVPPall with diffuse s to f functions (on H, x2c-TZVPPall with diffuse s and p). The empty orbitals are cut to the natural ones with fillings over about 10⁻⁴, and MP2 adds the rest. The valence is correlated, with the outer core of groups 1 to 12 and the filled d shell of groups 13 and 14. It isn't extrapolated to a complete basis.", "shared_terms": "Every method's value includes the same spin–orbit shift, from two-component X2C with Boettger's screening, in a split-valence basis, with 30% exact and 70% non-collinear Slater exchange, whose spin part is scaled where a transition metal's spin would otherwise change. In tests that scaling itself lowered a state by up to 0.14 eV (2% of an ionisation energy), and which states had it isn't recorded. The shift can also miss much of a degenerate level's lowering, which matters most in small radicals of heavy metals. Adiabatic values and thresholds are for 0 K, with the same unscaled zero-point energies. Vertical ones have none. An affinity is positive where the anion lies below the neutral.", "neutrals_whose_search_was_refined_in_PBE0-D3(BJ)_in_dft": ["GeH4", "GeH3"]}, "checks_against_measurements": ["On 58 measured vertical ionisation energies of main-group molecules (all closed-shell, and mostly halides, hydrides and organics), ωB97M-V is off by a mean of 0.14 eV (1.3%), which passes the limit of 3% that was set beforehand, as do its trends. Its mean signed error is -0.7%, and its largest is 0.64 eV. Its differences between related molecules are 8% off, and 123 of the 123 that are clearly not zero have the right sign. The other methods' mean errors are PBE0-D3(BJ) 2.6% on 58, r²SCAN-D4 3.9% on 58, B2GP-PLYP-D3(BJ) 1.5% on 58, CCSD(T) 0.8% on 57.", "On 34 measured adiabatic ionisation energies of main-group molecules (mostly small hydrides, halides and alkyls, and none of Ga, In, Sn or Zn), ωB97M-V is off by a mean of 0.16 eV (1.6%), which passes the limit of 3% that was set beforehand, as do its trends. It had no case like this one, so this counts as unchecked.", "On 16 measured thresholds of dissociative ionisation (of halomethanes, three hydrides and three carbonyls), ωB97M-V is off by a mean of 0.25 eV (2.1%), which passes the limit of 3% that was set beforehand, as do its trends. It had no case like this one, so this counts as unchecked.", "Vertical affinities and the other thresholds have no check of their own."], "check_of_the_search": "120 of these molecules, of up to 25 atoms, were drawn at random and calculated again from other starts, with twice the search. Of 63 main-group ones, 59 kept their ionisation energies and adiabatic affinity within 0.05 eV (about 0.5% of an ionisation energy), and in 1 a value changed by over 0.2 eV or only one search found the ion. Of 57 with a transition metal, 54 kept their ionisation energies and adiabatic affinity within 0.05 eV (about 0.5% of an ionisation energy), and in none a value changed by over 0.2 eV or only one search found the ion.", "check_in_a_second_code": "Psi4 1.11 repeated ωB97M-V's single points for 56 small molecules drawn at random, from its own first guess and with no search for the electronic state. Of 99 adiabatic ionisation energies and affinities, 88 agree within 0.02 eV (about 0.2% of an ionisation energy, or 1% of an affinity), and 9 differ by over 0.1 eV. In 8 of those Psi4's total energies are the higher, as they would be if it stopped in a higher state. The median difference is 0.3 meV. ", "ionisation": {"vertical_ionisation_energy": {"eV": {"ωB97M-V": 12.23, "PBE0-D3(BJ)": 12.1, "r²SCAN-D4": 12.01, "B2GP-PLYP-D3(BJ)": 12.3, "CCSD(T)": 12.39}, "agreement": "They agree on its sign, and span 0.38 eV (3% of ωB97M-V's).", "of_which_eV": {"spin–orbit": -0.04}}, "adiabatic_ionisation_energy": {"the_ion_is": "rearranged", "eV": {"ωB97M-V": 10.2, "PBE0-D3(BJ)": 10.22, "r²SCAN-D4": 10.25, "B2GP-PLYP-D3(BJ)": 10.23, "CCSD(T)": 10.39}, "agreement": "They agree on its sign, and span 0.19 eV (2% of ωB97M-V's).", "of_which_eV": {"zero-point": -0.07, "spin–orbit": 0.0}}, "the_ion's_relaxation_from_the_neutral's_structure_in_ωB97M-V_eV": -1.99, "the_orbital_that_is_emptied_in_ωB97M-V": {"percent_on": {"H 1s": 58, "Ge 4p": 38, "beyond the free atoms' filled and partly filled shells": 4}, "rms_radius_Å": 1.6, "without_that_electron_it_is_a": "doublet"}, "notes": ["GeH4⁺ has 1 new H–H contact at a bonding distance (0.78 Å).", "A spectrum is unlikely to show the adiabatic value, since that form is so unlike the neutral, and a barrier may lie between them.", "In the search's def2-SVP, the lowest form with the neutral's bonds is a doublet 0.8 eV higher, which may not be a minimum."]}, "attachment": {"notes": ["At the neutral's structure, GeH4⁻ isn't bound in these calculations, so no vertical affinity is given.", "No form of GeH4⁻ was found that holds its electron and lies less than 1 eV above GeH4, in ωB97X-D3(BJ) and without zero-point energy."]}, "breaking": {"a_threshold_is": "The least energy that an electron has to bring, for two parts at rest in their lowest forms. An ion can appear later than that, since no barrier or rate of breaking is calculated, and attachment happens only at the molecule's resonances, which aren't calculated either. A negative threshold means that the step gives out energy. To break a bond into neutrals or an ion pair, an electron usually has to excite the molecule first, which can take several eV more than the energy given. Only the breaks that are listed were calculated, and another, such as one within a ligand or the loss of H2 or HX, may need less.", "breaks": [{"parts": [{"species": "GeH3", "name": "germyl radical", "spins": {"GeH3": "doublet", "GeH3⁺": "singlet", "GeH3⁻": "singlet"}, "in_ωB97M-V_eV": {"adiabatic ionisation energy": 7.9, "adiabatic electron affinity": 1.63}}, {"species": "H", "name": "hydrogen atom", "spins": {"H": "doublet", "H⁺": "singlet", "H⁻": "singlet"}, "in_ωB97M-V_eV": {"adiabatic ionisation energy": 13.45, "adiabatic electron affinity": 0.76}}], "thresholds": [{"bond dissociation energy at 0 K": "GeH4 → GeH3 + H", "eV": {"ωB97M-V": 3.56, "PBE0-D3(BJ)": 3.46, "r²SCAN-D4": 3.47, "B2GP-PLYP-D3(BJ)": 3.52, "CCSD(T)": 3.61}, "agreement": "They agree on its sign, and span 0.15 eV (4% of ωB97M-V's).", "of_which_eV": {"zero-point": -0.26, "spin–orbit": 0.0}}, {"dissociative ionisation": "e⁻ + GeH4 → GeH3⁺ + H + 2 e⁻", "eV": {"ωB97M-V": 11.45, "PBE0-D3(BJ)": 11.47, "r²SCAN-D4": 11.63, "B2GP-PLYP-D3(BJ)": 11.42, "CCSD(T)": 11.58}, "agreement": "They agree on its sign, and span 0.21 eV (2% of ωB97M-V's).", "of_which_eV": {"zero-point": -0.24, "spin–orbit": 0.0}, "dissociation_energy_of_GeH4⁺_into_these_in_ωB97M-V_eV": 1.25}, {"dissociative ionisation": "e⁻ + GeH4 → GeH3 + H⁺ + 2 e⁻", "eV": {"ωB97M-V": 17.01, "PBE0-D3(BJ)": 17.1, "r²SCAN-D4": 17.08, "B2GP-PLYP-D3(BJ)": 17.1, "CCSD(T)": 17.21}, "agreement": "They agree on its sign, and span 0.20 eV (1% of ωB97M-V's).", "of_which_eV": {"zero-point": -0.26, "spin–orbit": 0.0}, "dissociation_energy_of_GeH4⁺_into_these_in_ωB97M-V_eV": 6.81}, {"dissociative attachment": "e⁻ + GeH4 → GeH3⁻ + H", "eV": {"ωB97M-V": 1.92, "PBE0-D3(BJ)": 1.88, "r²SCAN-D4": 1.9, "B2GP-PLYP-D3(BJ)": 2.0, "CCSD(T)": 2.0}, "agreement": "They agree on its sign, and span 0.12 eV (6% of ωB97M-V's).", "of_which_eV": {"zero-point": -0.32, "spin–orbit": 0.0}}, {"dissociative attachment": "e⁻ + GeH4 → GeH3 + H⁻", "eV": {"ωB97M-V": 2.79, "PBE0-D3(BJ)": 2.88, "r²SCAN-D4": 2.8, "B2GP-PLYP-D3(BJ)": 3.01, "CCSD(T)": 2.88}, "agreement": "They agree on its sign, and span 0.22 eV (8% of ωB97M-V's).", "of_which_eV": {"zero-point": -0.26, "spin–orbit": 0.0}}, {"ion pair": "e⁻ + GeH4 → GeH3⁺ + H⁻ + e⁻", "eV": {"ωB97M-V": 10.69, "PBE0-D3(BJ)": 10.89, "r²SCAN-D4": 10.95, "B2GP-PLYP-D3(BJ)": 10.91, "CCSD(T)": 10.86}, "agreement": "They agree on its sign, and span 0.26 eV (2% of ωB97M-V's).", "of_which_eV": {"zero-point": -0.24, "spin–orbit": 0.0}}]}], "notes": ["In ωB97M-V the lowest dissociative ionisation here is e⁻ + GeH4 → GeH3⁺ + H + 2 e⁻, at 11.45 eV. It's the lowest in the other methods too.", "In ωB97M-V the lowest dissociative attachment here is e⁻ + GeH4 → GeH3⁻ + H, at 1.92 eV. It's the lowest in the other methods too."]}, "structures": [{"species": "GeH4", "spin": "singlet", "in_ωB97X-D3(BJ)": {"parts": [{"part": "Ge", "count": 1, "Hirshfeld_charge_e": 0.23}, {"part": "H", "count": 4, "distances_Å": {"Ge–H": 1.532}, "Hirshfeld_charge_e": -0.06}], "angles_degrees": {"H–Ge–H": [109, 110]}, "zero_point_energy_eV": 0.819, "harmonic_wavenumbers_cm⁻¹": "844 844 844 940 940 2199 2199 2199 2203", "atoms_Å": "Ge 0.000 0.000 0.000; H 1.121 -0.828 -0.636; H 0.450 1.459 0.120; H -0.318 -0.555 1.392; H -1.252 -0.077 -0.879"}}, {"species": "GeH4⁺", "spin": "doublet", "⟨S²⟩_in_ωB97M-V": 0.75, "starts_relaxed": {"by the learned potential": 20, "by DFT": 8}, "in_ωB97X-D3(BJ)": {"parts": [{"part": "Ge", "count": 1, "Hirshfeld_charge_e": 0.68, "Hirshfeld_spin": 0.78}, {"part": "H", "count": 2, "distances_Å": {"Ge–H": 1.535}, "Hirshfeld_charge_e": 0.04, "Hirshfeld_spin": 0.09}, {"part": "H", "count": 1, "distances_Å": {"Ge–H": 2.088}, "Hirshfeld_charge_e": 0.12, "Hirshfeld_spin": 0.03}, {"part": "H", "count": 1, "distances_Å": {"Ge–H": 2.035}, "Hirshfeld_charge_e": 0.11, "Hirshfeld_spin": 0.02}], "angles_degrees": {"H–Ge–H": [22, 88, 98, 122]}, "zero_point_energy_eV": 0.749, "harmonic_wavenumbers_cm⁻¹": "219 563 573 684 818 940 2129 2201 3949", "atoms_Å": "Ge 0.000 0.000 0.000; H 1.420 0.052 -0.580; H -0.118 2.062 -0.308; H -0.272 0.268 1.487; H -0.688 1.765 -0.742"}}], "run_times": ["ωB97X-D3(BJ) relaxations of a neutral species, with its vibrations, and its single points in four functionals and with spin–orbit coupling, and its ions at that structure, its Hartree–Fock orbitals and its dipole in small fields, in PySCF, 3 runs (1 to 5 atoms): 6 to 94 s each on 4 vCPUs (AMD EPYC).", "CCSD(T) in a quadruple-zeta basis, in PySCF, 8 runs (1 to 5 atoms): 4 to 95 s each on 4 vCPUs (AMD EPYC).", "search over the ions' shapes, conformers and spins, with the learned potential OrbMol-v2, 2 runs (4 to 5 atoms): 16 to 24 s each on 4 vCPUs (AMD EPYC, Intel Xeon).", "ωB97X-D3(BJ) relaxations of a cation, with its vibrations, and its single points in four functionals and with spin–orbit coupling, in PySCF, 3 runs (1 to 5 atoms): 4 to 122 s each on 4 vCPUs (AMD EPYC).", "ωB97X-D3(BJ) relaxations of an anion, in PySCF (5 atoms): 119 s on 4 vCPUs (AMD EPYC).", "ωB97X-D3(BJ) relaxations of an anion, with its vibrations, and its single points in four functionals and with spin–orbit coupling, in PySCF, 2 runs (1 to 4 atoms): 4 to 52 s each on 4 vCPUs (AMD EPYC)."]}